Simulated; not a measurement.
{"formula": "La2Pd3GaAs4", "space_group": "P-4m2", "property": "orbital make-up of the electronic states", "method": {"name": "r²SCAN, with Löwdin's projections of the states", "program": "our DFT code", "known_error": "In our tests on 61 crystals, our DFT code and VASP agreed within 0.05 eV on a centre and 1 point on a share nine times in ten, but another choice of orbitals often changes a share by 10 to 60% of itself, and typically moves a centre by 0.1 eV, or by 0.3 for an early metal's d and 0.7 for a metal's p."}, "notes": ["Our DFT code projects the states on free atoms' orbitals, made orthogonal by Löwdin's method, and our own script averages over energy, so counts and shares are approximate.", "A shell's centre is the mean energy of the middle 80% of its filled states, over all its element's atoms, and its marks are the means around their 10% and 90% points. Its count includes its share of the bonds, so a formally empty shell has one too.", "Energies are from the Fermi level, and states are counted down to −12 eV, or −17 for La 5d, Ga 4s, Ga 4p, As 4s and As 4p. A shell may have gaps between its marks, so its centre is a mean and needn't be a level. Weight in a distant band can pull a mark far out, and the centre too.", "Densities of states are of both spins, and are converged to about 5%, except beside narrow peaks and in dips. Those at the Fermi level are averaged over about 0.1 eV, so beside a steep edge they take in its tail.", "The rest of the states lies in shells that aren't named, such as most elements' outer s, or in no orbital, as between the atoms. Most metals' empty p shells aren't projected on, so their neighbours' counts and shares take in part of that weight.", "The d shell of La is wide enough to take in part of the neighbours' states, so its weight in the filled states and at the Fermi level can be too high.", "The f shell of La is empty in the free atom, so its count is mixed in from other states, and its weight in the filled states and at the Fermi level depends much on the projection."], "values": {"filled_shells": {"La 5d": {"electrons_per_atom": 2.0, "centre_eV": -3.1, "lower_mark_eV": null, "upper_mark_eV": -0.7}, "La 4f": {"electrons_per_atom": 0.2, "centre_eV": -1.8, "lower_mark_eV": -5.1, "upper_mark_eV": -0.2}, "Pd 4d": {"electrons_per_atom": 9.2, "centre_eV": -3.74, "lower_mark_eV": -5.5, "upper_mark_eV": -1.9}, "Ga 4s": {"electrons_per_atom": 1.2, "centre_eV": -6.34, "lower_mark_eV": -11.5, "upper_mark_eV": -1.2}, "Ga 4p": {"electrons_per_atom": 1.8, "centre_eV": null, "lower_mark_eV": null, "upper_mark_eV": -1.2}, "As 4s": {"electrons_per_atom": 1.6, "centre_eV": -11.56, "lower_mark_eV": -12.7, "upper_mark_eV": -4.8}, "As 4p": {"electrons_per_atom": 3.5, "centre_eV": -3.97, "lower_mark_eV": -6.5, "upper_mark_eV": -1.0}}, "states_at_the_fermi_level_per_eV_per_atom": 0.47, "mean_states_per_eV_per_atom_in_ranges_from_the_fermi_level": {"−1.5 to 0 eV": 0.41, "−0.3 to 0 eV": 0.37, "0 to 0.3 eV": 0.41, "0 to 1.5 eV": 0.53}, "shares_at_the_fermi_level_percent": {"As 4p": 39, "Pd 4d": 25, "La 5d": 13, "La 4f": 7, "As 4s": 5, "Ga 4p": 4, "Ga 4s": 3, "the rest": 5}, "states_at_the_fermi_level_per_eV_per_atom_of_its_element": {"La 5d": 0.31, "La 4f": 0.16, "Pd 4d": 0.38, "Ga 4s": 0.13, "Ga 4p": 0.18, "As 4s": 0.06, "As 4p": 0.45}}, "structure": {"cell": {"a": 4.547, "c": 9.768}, "sites": [["La", "2g", 0, 0.5, 0.2577], ["Pd", "1a", 0, 0, 0], ["Pd", "2g", 0, 0.5, 0.614], ["Ga", "1b", 0.5, 0.5, 0], ["As", "1c", 0.5, 0.5, 0.5], ["As", "1d", 0, 0, 0.5], ["As", "2g", 0, 0.5, 0.868]], "relaxed_in": "r²SCAN", "starting_structure": "a calculated one from the Alexandria database"}, "ground_state": {"method": "r²SCAN", "program": "our DFT code", "energy_above_hull_meV_per_atom": 133, "magnetic_order": "none"}, "notes_on_the_results": {"notes": ["Part of Ga 4p lies far down, among the s bands, which pull its lower mark down to −11.9 eV, and can pull its centre too, which comes out at −5.01 eV, so neither is given as a value.", "Part of La 5d lies far down, among the s bands, which pull its lower mark down to −9.2 eV, so that isn't given as a value.", "Within 1.5 eV of the Fermi level the density of states, per eV and atom and averaged over about 0.1 eV, is highest (1.60) at the upper end of that range. Within 1.5 eV of the Fermi level it is lowest (0.17) at −0.35 eV."]}, "run_times": {"this_property": ["Our DFT code, r²SCAN single point with density of states (10 atoms, 256 k-points, 1,575-point k-mesh for the density of states): 22 s on 16 vCPUs (AMD EPYC)."]}}